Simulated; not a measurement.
{"material": "amorphous SiO₂/largely crystalline HfO₂ with an oxide layer of 75% Ac and 25% Eu", "family": "dipole layers between amorphous silica and largely crystalline hafnia", "design": {"dopant": "Eu", "codopant": "Ac", "share": 75}, "added_cations_1e14_per_cm2": {"Ac": 5.44, "Eu": 1.81}, "method": "Learned potentials made this structure. NEP89 quenched the two films, and PET-MAD relaxed them, and then, with every mass set to 25 u, melted the middle of the stack at 5000 K, held it at 3200 K for 4.5 ps, cooled it to 1400 K in 9 ps and then to 100 K, and relaxed it. r²SCAN in VASP at 420 eV (PAW, Γ point, dipole correction) then relaxed it for up to 12 steps, towards 0.12 eV/Å. Atoms tagged 0 stayed where the potentials put them, and those tagged 2 moved as one body. A threshold shift is the vacuum step of a blank, which is the same stack with a layer of HfO₂, less this stack's. The learned potential is poor for open 4f shells, so it melted Y in place of Eu, and only the DFT relaxation tells the two apart. There Eu is trivalent, with its 4f electrons held in the core, so their levels are left out of the gap. Our DFT code has no PAW file of Eu, Gd or Yb with 4f in the core, so VASP calculated these cells. The undoped ones are our DFT code's.", "check_against_measurements": "This method missed its check: for six elements, differences between mean shifts were 0.32 V off, where 0.25 was allowed and predicting no change gives 0.44. That supports a large change's direction, and not its size. The other quantities are unchecked. No measured shift was compared for Ac. No measured shift was compared for Eu.", "limits": "There is no silicon channel, gate metal or fixed charge, and the layer was put at the interface by hand. The potentials have no explicit long-range electrostatics. PET-MAD's energies favour large dipoles more than r²SCAN's do, so it probably exaggerates differences between layers. The slab's free faces can set its gap. The melt's height is fixed by an assumed volume for each oxide, which the added thickness mostly repeats.", "note": "This is one small glass. Its step scatters from glass to glass by 0.6 to 1.2 V, depending on the layer, so only the mean of many is a prediction. A state's shares are of its weight inside VASP's PAW spheres, and another division would give other shares.", "zero_of_the_shifts": "The blank only adds HfO₂ to HfO₂, which should shift nothing, yet its vacuum step lies 0.26 ± 0.05 V from that of the stack with no layer, for an unknown cause. So the zero of these shifts is unsure by about that much, and those from the blank were mostly more negative than the measured ones.", "threshold_shift_of_all_cells_V": {"mean": -0.591, "standard_error": 0.068, "cells": 127, "mean_from_the_stack_with_no_layer": -0.326}, "r2SCAN": {"vacuum_step_hafnia_less_silica_eV": -1.856, "slab_gap_eV": 3.439, "highest_filled_state_shares": {"O": 0.97, "Si": 0.01, "Hf": 0.0, "Ac": 0.02, "Eu": 0.0}, "lowest_empty_state_shares": {"O": 0.18, "Si": 0.0, "Hf": 0.82, "Ac": 0.0, "Eu": 0.0}, "threshold_shift_V": 0.363, "largest_force_left_eV_per_angstrom": 0.335, "dopants": {"Ac": {"effective_coordination_number": 5.38, "oxygen_bond_angstrom": 2.518, "share_of_its_oxygens_on_Si": 0.33, "share_of_its_oxygens_on_Hf": 0.58}, "Eu": {"effective_coordination_number": 6.22, "oxygen_bond_angstrom": 2.352, "share_of_its_oxygens_on_Si": 0.31, "share_of_its_oxygens_on_Hf": 0.62}}, "Si_O_Si_bridges": 43, "oxygens_on_one_Si": 10, "O_O_bonds": 0}, "HSE06_on_that_structure": {"slab_gap_eV": 4.636}, "structure_from_the_learned_potentials": {"cell_angstrom": [10.5, 10.5, 30.0], "elements": "O Si Si O O Si Si O O Si O O Si O O O O O Si O O O O O O O O O Si O O Si O O O Si Si O O O Si O O O Si O O Si O O Si Si Si O Si O O O O Si O O Si Si Si O Si Si O O O O Hf Hf O Hf Hf O O O Hf Hf O O O O O O O O O O Hf O O O Hf Hf Hf O O O O O O Hf O Hf O O O O O O O O O Hf Hf Hf O O O Hf O O O Hf O O Hf Hf Hf O O Hf O O Hf O O Hf O Hf O O O Ac Ac O O Ac O Ac O Ac Eu O O O O Eu O Ac", "tags": "10001011111010010011000010101010111011110000100001011100011010100010011012111211221212221212222112122111222112121122222121111112121121222211112211111111111111111111", "positions_angstrom": [[10.18, 0.012, 10.279], [2.773, 7.508, 6.362], [5.548, 6.995, 7.166], [3.584, 1.217, 8.107], [2.735, 1.779, 10.497], [3.217, 6.475, 8.872], [0.019, 4.96, 10.826], [2.495, 3.117, 12.888], [4.431, 10.24, 10.086], [5.821, 9.906, 10.898], [8.302, 2.354, 9.78], [2.497, 7.604, 7.961], [2.682, 10.109, 15.686], [8.548, 8.969, 6.204], [0.393, 4.509, 6.94], [0.269, 8.948, 12.358], [6.854, 7.806, 7.678], [10.115, 5.268, 9.303], [3.977, 1.209, 9.653], [5.35, 8.29, 11.318], [9.142, 8.653, 8.774], [6.147, 5.694, 6.404], [2.276, 0.732, 5.974], [8.913, 0.657, 7.741], [0.927, 3.635, 10.896], [10.33, 0.14, 5.596], [0.98, 1.158, 12.197], [8.212, 4.478, 7.648], [10.422, 10.476, 11.893], [4.796, 1.503, 5.824], [9.102, 4.461, 11.525], [2.027, 4.667, 6.894], [3.213, 6.731, 10.446], [9.148, 0.41, 12.775], [5.264, 2.131, 10.044], [0.05, 9.358, 9.194], [5.352, 3.746, 9.832], [3.784, 9.256, 14.907], [8.051, 1.152, 14.931], [2.649, 8.053, 12.297], [6.69, 4.342, 7.105], [7.545, 0.778, 5.48], [4.416, 7.71, 6.21], [2.776, 3.269, 6.484], [8.746, 1.764, 13.593], [5.593, 3.934, 8.247], [2.401, 5.958, 5.926], [9.656, 5.201, 7.756], [9.346, 6.672, 7.145], [7.716, 2.552, 12.513], [8.824, 0.057, 6.209], [1.788, 2.446, 11.607], [1.204, 7.842, 11.562], [0.99, 8.305, 10.016], [1.202, 10.078, 6.302], [2.55, 5.073, 8.382], [4.798, 6.534, 8.526], [0.531, 6.294, 11.648], [4.171, 4.341, 10.672], [6.364, 1.635, 6.237], [6.679, 4.154, 10.749], [6.475, 1.238, 7.82], [8.011, 3.3, 11.087], [3.366, 1.736, 6.591], [7.773, 1.135, 8.803], [0.888, 9.844, 7.892], [4.059, 7.32, 11.755], [8.456, 7.984, 7.47], [6.737, 3.186, 5.992], [3.155, 5.891, 17.577], [7.104, 10.448, 9.898], [1.851, 8.677, 5.708], [4.35, 2.145, 20.641], [4.483, 2.398, 24.094], [6.574, 5.822, 20.746], [8.016, 1.581, 20.348], [1.062, 6.811, 20.512], [2.732, 1.249, 24.518], [3.279, 10.407, 17.207], [5.328, 3.532, 17.425], [2.73, 10.315, 22.99], [6.235, 10.314, 22.989], [4.573, 1.14, 18.906], [4.483, 3.651, 22.512], [6.385, 6.082, 17.881], [6.235, 8.941, 24.459], [9.733, 8.94, 24.47], [7.994, 8.903, 22.507], [0.723, 5.424, 18.948], [2.731, 6.502, 24.519], [6.533, 0.073, 20.792], [4.483, 0.926, 22.703], [9.73, 5.06, 22.995], [7.982, 6.178, 22.699], [6.234, 1.249, 24.517], [2.769, 0.3, 20.895], [7.797, 7.387, 20.882], [4.482, 7.648, 24.091], [2.638, 4.504, 18.929], [0.975, 8.902, 22.507], [7.985, 3.653, 22.51], [7.535, 8.352, 19.23], [4.595, 8.858, 19.283], [2.403, 2.769, 20.277], [0.982, 0.929, 22.702], [2.729, 5.062, 22.997], [4.481, 6.176, 22.704], [9.727, 4.066, 18.174], [9.526, 8.419, 17.127], [6.234, 3.69, 24.465], [9.788, 2.764, 16.753], [7.985, 0.929, 22.698], [0.678, 5.321, 15.099], [6.61, 9.18, 16.964], [0.982, 3.651, 22.515], [2.728, 8.941, 24.458], [6.232, 6.5, 24.517], [7.985, 2.396, 24.092], [6.232, 5.062, 22.994], [6.198, 4.536, 19.185], [4.484, 8.901, 22.507], [1.664, 8.197, 19.259], [4.39, 4.037, 19.783], [7.77, 7.466, 17.158], [7.787, 0.87, 18.494], [9.876, 2.734, 19.858], [9.577, 6.593, 20.785], [7.984, 7.648, 24.09], [7.287, 7.111, 15.251], [9.728, 3.688, 24.468], [6.164, 9.921, 18.826], [0.859, 1.479, 20.501], [0.979, 7.649, 24.091], [2.199, 3.18, 17.46], [9.729, 6.497, 24.519], [9.733, 10.31, 22.992], [9.732, 1.245, 24.52], [0.98, 6.177, 22.703], [2.91, 9.815, 19.119], [4.559, 6.231, 12.871], [5.469, 1.264, 15.871], [3.915, 2.08, 16.809], [2.732, 3.691, 24.47], [0.982, 2.395, 24.097], [7.841, 3.642, 18.5], [5.974, 0.076, 12.347], [6.861, 4.144, 15.004], [10.018, 0.221, 17.03], [8.863, 5.276, 14.416], [3.756, 3.651, 15.237], [6.356, 2.747, 20.526], [4.97, 5.649, 15.968], [2.434, 1.208, 15.344], [4.812, 3.789, 12.905], [9.152, 5.709, 17.052], [6.076, 9.76, 14.572], [7.161, 2.552, 16.502], [1.265, 9.351, 15.884], [9.645, 0.333, 20.943], [1.066, 0.477, 18.828], [2.519, 5.571, 20.832], [1.5, 3.28, 14.981], [9.878, 2.856, 13.975], [1.018, 7.012, 16.771]]}, "structure_after_r2SCAN": {"cell_angstrom": [10.5, 10.5, 30.0], "elements": "O Si Si O O Si Si O O Si O O Si O O O O O Si O O O O O O O O O Si O O Si O O O Si Si O O O Si O O O Si O O Si O O Si Si Si O Si O O O O Si O O Si Si Si O Si Si O O O O Hf Hf O Hf Hf O O O Hf Hf O O O O O O O O O O Hf O O O Hf Hf Hf O O O O O O Hf O Hf O O O O O O O O O Hf Hf Hf O O O Hf O O O Hf O O Hf Hf Hf O O Hf O O Hf O O Hf O Hf O O O Ac Ac O O Ac O Ac O Ac Eu O O O O Eu O Ac", "tags": "10001011111010010011000010101010111011110000100001011100011010100010011012111211221212221212222112122111222112121122222121111112121121222211112211111111111111111111", "positions_angstrom": [[10.174, 0.003, 10.291], [2.773, 7.508, 6.362], [5.548, 6.995, 7.166], [3.584, 1.217, 8.107], [2.696, 1.783, 10.48], [3.217, 6.475, 8.872], [0.0, 4.938, 10.816], [2.458, 3.221, 12.801], [4.412, 10.241, 9.966], [5.794, 9.981, 10.803], [8.288, 2.387, 9.743], [2.497, 7.604, 7.961], [2.663, 10.761, 15.459], [8.548, 8.969, 6.204], [0.393, 4.509, 6.94], [0.183, 8.903, 12.363], [6.854, 7.806, 7.678], [10.115, 5.268, 9.303], [3.949, 1.239, 9.652], [5.354, 8.4, 11.318], [9.142, 8.653, 8.774], [6.147, 5.694, 6.404], [2.276, 0.732, 5.974], [8.913, 0.657, 7.741], [0.799, 3.544, 10.866], [10.33, 0.14, 5.596], [1.04, 1.082, 12.208], [8.212, 4.478, 7.648], [10.413, 10.469, 11.912], [4.796, 1.503, 5.824], [9.029, 4.574, 11.466], [2.027, 4.667, 6.894], [3.216, 6.832, 10.428], [9.145, 0.478, 12.784], [5.216, 2.179, 10.046], [0.05, 9.358, 9.194], [5.296, 3.795, 9.821], [3.695, 9.921, 14.586], [8.074, 1.545, 14.855], [2.614, 8.093, 12.307], [6.69, 4.342, 7.105], [7.545, 0.778, 5.48], [4.416, 7.71, 6.21], [2.776, 3.269, 6.484], [8.814, 1.952, 13.458], [5.593, 3.934, 8.247], [2.401, 5.958, 5.926], [9.656, 5.201, 7.756], [9.346, 6.672, 7.145], [7.704, 2.614, 12.414], [8.824, 0.057, 6.209], [1.748, 2.431, 11.607], [1.184, 7.832, 11.558], [0.976, 8.3, 10.017], [1.202, 10.078, 6.302], [2.55, 5.073, 8.382], [4.798, 6.534, 8.526], [0.55, 6.269, 11.622], [4.127, 4.427, 10.64], [6.364, 1.635, 6.237], [6.648, 4.228, 10.675], [6.475, 1.238, 7.82], [7.974, 3.385, 11.008], [3.366, 1.736, 6.591], [7.773, 1.135, 8.803], [0.888, 9.844, 7.892], [4.054, 7.424, 11.732], [8.456, 7.984, 7.47], [6.737, 3.186, 5.992], [3.011, 6.598, 17.215], [7.124, 10.434, 9.845], [1.851, 8.677, 5.708], [4.234, 2.98, 20.319], [4.364, 3.327, 23.744], [6.459, 6.631, 20.435], [7.915, 2.482, 19.948], [0.934, 7.565, 20.131], [2.613, 2.178, 24.169], [3.37, 10.978, 16.949], [5.297, 4.245, 17.153], [2.611, 11.244, 22.641], [6.116, 11.242, 22.64], [4.469, 1.931, 18.601], [4.363, 4.58, 22.163], [6.294, 6.833, 17.596], [6.116, 9.87, 24.11], [9.614, 9.869, 24.121], [7.874, 9.832, 22.158], [0.61, 6.185, 18.617], [2.611, 7.431, 24.17], [6.444, 0.936, 20.48], [4.364, 1.855, 22.354], [9.611, 5.989, 22.646], [7.863, 7.107, 22.35], [6.114, 2.178, 24.168], [2.66, 1.099, 20.581], [7.684, 8.188, 20.554], [4.363, 8.577, 23.741], [2.525, 5.27, 18.597], [0.855, 9.831, 22.158], [7.866, 4.582, 22.161], [7.482, 9.17, 18.936], [4.53, 9.648, 19.15], [2.288, 3.582, 20.007], [0.862, 1.858, 22.352], [2.61, 5.99, 22.648], [4.362, 7.104, 22.355], [9.62, 4.853, 17.86], [9.397, 9.152, 16.787], [6.115, 4.619, 24.116], [9.663, 3.599, 16.41], [7.865, 1.858, 22.349], [0.473, 5.965, 14.799], [6.442, 9.882, 16.765], [0.862, 4.58, 22.165], [2.609, 9.87, 24.109], [6.113, 7.429, 24.168], [7.865, 3.325, 23.743], [6.113, 5.991, 22.645], [6.081, 5.309, 18.856], [4.364, 9.83, 22.158], [1.583, 8.954, 18.938], [4.27, 4.838, 19.441], [7.649, 8.211, 16.899], [7.648, 1.659, 18.164], [9.842, 3.521, 19.501], [9.448, 7.345, 20.47], [7.865, 8.577, 23.741], [7.163, 7.852, 14.99], [9.609, 4.617, 24.119], [6.054, 10.696, 18.572], [0.791, 2.252, 20.131], [0.86, 8.578, 23.742], [2.144, 3.863, 17.227], [9.61, 7.426, 24.17], [9.614, 11.239, 22.643], [9.613, 2.174, 24.17], [0.861, 7.106, 22.354], [2.83, 10.54, 18.837], [4.57, 6.383, 12.862], [5.35, 2.054, 15.428], [3.853, 2.786, 16.541], [2.613, 4.62, 24.12], [0.862, 3.324, 23.747], [7.778, 4.369, 18.353], [5.868, 0.362, 12.134], [6.795, 4.753, 14.645], [9.947, 0.94, 16.717], [8.706, 6.016, 14.126], [3.657, 4.271, 15.025], [6.218, 3.558, 20.242], [4.872, 6.325, 15.561], [2.367, 1.86, 15.239], [4.822, 3.783, 12.926], [8.976, 6.46, 16.794], [6.04, 10.304, 14.38], [7.122, 3.219, 16.238], [1.224, 10.047, 15.668], [9.525, 1.211, 20.608], [1.071, 1.235, 18.496], [2.412, 6.394, 20.509], [1.349, 3.893, 14.778], [9.999, 2.99, 13.706], [0.898, 7.733, 16.398]]}, "run_times": ["melt and quench of 2 cells with the learned potential PET-MAD, 64 runs (164 atoms): 3,180 to 7,196 s each on 4 vCPUs (AMD EPYC).", "r²SCAN relaxation in VASP, 128 runs (164 atoms): 1,221 to 12,076 s each on 16 vCPUs (AMD EPYC, Intel Xeon).", "HSE06 single point in VASP, 4 runs (164 atoms): 1,514 to 2,201 s each on 16 vCPUs (AMD EPYC)."]}